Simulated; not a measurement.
{"formula": "Rb2NaMnO4", "space_group": "P2_1/m", "property": "refractive index and optical absorption", "method": {"name": "r²SCAN+U by independent particles, moved to HSE06's gap, without excitons, local fields, phonons or spin–orbit coupling", "program": "dft", "known_error": "We have no test on magnets, and in our tests on 54 other crystals with direct gaps over 1.2 eV, it missed the refractive index measured below the gap by 3% on average."}, "notes": ["In a magnet one shift for all transitions is crude, and those within an ion's own shell, which colour many such crystals, are missing.", "The onsets share the error of HSE06's gap. In our tests on 44 magnetic insulators of 3d metals, HSE06 missed the measured gap, mostly an edge of absorption, by 0.7 eV on average, and was usually too wide.", "Coordinates of k are in the reciprocal axes of the conventional cell.", "The remaining notes are on the crystal's structure and ground state.", "In our tests on oxides, the gap in r²SCAN with a U missed measured ones by 0.5 eV on average, and was about as often too wide as too narrow.", "r²SCAN+U can choose the wrong magnetic order, or give one to a crystal that really has none."], "caution": "The crystal's structure or ground state is in some doubt; see the notes after the results.", "structure": {"cell": {"a": 5.903, "b": 5.963, "c": 7.869, "beta": 92.45}, "sites": [["Rb", "2e", 0.1298, 0.25, 0.1749], ["Rb", "2e", 0.6953, 0.25, 0.489], ["Na", "2e", 0.6205, 0.25, 0.9702], ["Mn", "2e", 0.2015, 0.25, 0.7446], ["O", "2e", 0.2002, 0.25, 0.5307], ["O", "2e", 0.9338, 0.25, 0.8145], ["O", "4f", 0.3423, 0.0218, 0.8242]], "relaxed_in": "r²SCAN+U (U = 1.7 eV on Mn)", "starting_structure": "a measured one from the Crystallography Open Database"}, "values": {"refractive_index_at_long_wavelengths": 1.76, "electronic_permittivity": 3.11, "refractive_index_at_589_nm": 1.81, "refractive_index_at_589_nm_by_polarisation": {"along b": 1.79, "along a": 1.8, "along c": 1.83}, "birefringence_at_long_wavelengths": 0.04, "birefringence_at_589_nm": 0.044, "abbe_number": 22, "onset_of_direct_absorption_at_1_per_μm_eV": 3.67, "onset_above_band_gap_eV": 0.03, "onset_of_direct_absorption_at_10_per_μm_eV": 3.78, "direct_absorption_at_589_nm_per_μm": 0, "efficiency_of_an_ideal_solar_cell_0.5_μm_thick_by_direct_absorption_percent": 0.6}, "ground_state": {"method": "r²SCAN+U", "program": "dft", "energy_above_hull_meV_per_atom": 0, "magnetic_order": "ferromagnetic", "kind_of_order_is_decided_in_this_method": false}, "notes_on_the_results": {"notes": ["Every transition is moved up by 1.42 eV, which makes the least direct gap 3.67 eV, as in HSE06. The band gap in HSE06 is 3.63 eV, and without phonons nothing is absorbed between the two.", "The transition across r²SCAN+U's least direct gap, at a point near k = (0.19, 0, 0.39), is weak: its Kane energy 2|p|²/m is 0.09 eV, as a mean over polarisations. The first transition at that point whose mean Kane energy is 1 eV or more lies 2.38 eV higher.", "The polarisations' onsets lie close together: their spread, from where one reaches 1 per μm to where all do, is 0.08 eV.", "Up to 11 eV, the mean ε₂, smoothed, has peaks of 1.4 at 3.9 eV, 3.1 at 6.4 eV, 4.7 at 7.5 eV and 4.8 at 8.6 eV.", "The remaining notes are on the crystal's structure and ground state.", "The magnetic order is undecided, since the lowest states are too close to rank with confidence.", "The gap depends on the order: in r²SCAN+U and on the same k-points, another state, with opposed spins and no net moment, has a gap that is 0.18 eV wider."]}, "run_times": {"this_property": ["HSE06 single point with band energies (16 atoms, 30 k-points, bands at 11 k-points, spin-polarised): 59 s on 16 vCPUs (AMD EPYC).", "r²SCAN+U single point with independent-particle optics, 2 runs (16 atoms, 160 k-points, spin-polarised): 34 s (1 k-point for the optics, 35 empty bands) and 10 min (66 empty bands) on 16 vCPUs (AMD EPYC).", "Together these used 3.2 vCPU-hours."]}}